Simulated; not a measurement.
{"series": "A molecule breaks one of a surface atom's bonds (the etchant: HF; the proton's relay: NH₃; the atom's end groups: F₂; the atom's bonds to the solid: 2; the earlier steps: 1 × HF; the kind of bond: one to the solid)", "what_changes": "the surface and its site, and where an atom has unlike bonds the one that breaks", "about": "These values are gathered from the members' own records, and the series may have further members that aren't given here. A pair of members is compared in the methods that have both. The methods disagree on it if two put it in opposite orders, each by more than any stated margin, and it's otherwise too close to tell if one is within that margin. Signs are counted likewise. A percentage is null where the mean size is within the margin. Agreement between methods doesn't show that they're right.", "quantities": [{"quantity": "the barrier from the lowest earlier minimum on the surface to the saddle, in eV", "methods_and_checks": [{"for": ["Si(100)-(2×1), with one H on each dimer atom; site 1; (*Si)₂SiF₂; bond to *Si (a back bond)", "Si(111), with one H on each top Si atom; site 1; (*Si)₂SiF₂; bond to *Si (a back bond)", "amorphous SiO₂ with 4.1 OH per nm²; site 1; (*O)₂SiF₂; bond to *O (a back bond)", "amorphous SiO₂ with 4.1 OH per nm²; site 3; (*O)₂SiF₂; bond to *O (a back bond)", "α-cristobalite SiO₂(101) with 4.9 single silanols per nm²; site 1; (*O)₂SiF₂; bond to *O (a back bond)", "β-Si₃N₄(10-10) with 4.5 NH₂ and 4.5 NH per nm²; site 1; (*N)₂SiF₂; bond to *N (a back bond)"], "about": "Plane-wave PAW DFT on slabs in the DFT code, with no zero-point terms. A learned potential proposed the structures, r²SCAN+rVV10 converged them, and any other method is a single point on those. Where 17 saddles from the same search were set against experiments, mostly for small molecules on silicon and metals, r²SCAN+rVV10's energy from the gas was off by 0.38 eV on average (70% of their mean size), and too low in 16. Against seven measured activation energies of eliminations from silanes, halodisilanes and germanes in the gas, r²SCAN+rVV10 with zero-point terms was off by 0.18 eV on average (8%), and missed our mark on the changes between like reactions (0.28 eV off, or about 100% of their mean size). On those molecules ωB97M-V (7%) and CCSD(T) (5%) met our marks. The highest step of one atom's removal didn't predict the measured activation energies of eight whole etches of Si and SiO₂, and missed our mark. Three of those, all by halogens or their atoms, had a stage for which no path to a stable product was found, and the other five were off by 0.8 eV on average (about 80%). RPBE has no dispersion term, so can put a state that dispersion binds, as it does a large adsorbed molecule, far too high. The methods' agreement is therefore also counted without it. A value “on a cluster” is a hybrid's on the slab, corrected to the named method on a cluster that is cut from it, and so isn't independent of that hybrid's."}, {"for": ["β-Si₃N₄(0001) with 6.0 NH₂ and 6.0 NH per nm²; site 1; (*N)₂SiF₂; bond to *N (a back bond)"], "about": "Plane-wave PAW DFT on slabs in the DFT code, with no zero-point terms. A learned potential proposed the structures, r²SCAN+rVV10 converged them, and any other method is a single point on those. Where 17 saddles from the same search were set against experiments, mostly for small molecules on silicon and metals, r²SCAN+rVV10's energy from the gas was off by 0.38 eV on average (70% of their mean size), and too low in 16. Against seven measured activation energies of eliminations from silanes, halodisilanes and germanes in the gas, r²SCAN+rVV10 with zero-point terms was off by 0.18 eV on average (8%), and missed our mark on the changes between like reactions (0.28 eV off, or about 100% of their mean size). On those molecules ωB97M-V (7%) and CCSD(T) (5%) met our marks. The highest step of one atom's removal didn't predict the measured activation energies of eight whole etches of Si and SiO₂, and missed our mark. Three of those, all by halogens or their atoms, had a stage for which no path to a stable product was found, and the other five were off by 0.8 eV on average (about 80%). RPBE has no dispersion term, so can put a state that dispersion binds, as it does a large adsorbed molecule, far too high. The methods' agreement is therefore also counted without it."}], "members": [{"member": "Si(100)-(2×1), with one H on each dimer atom; site 1; (*Si)₂SiF₂; bond to *Si (a back bond)", "note": "Its own record lists a doubt.", "r²SCAN+rVV10": 0.55, "CCSD(T) on a cluster": 0.69, "HSE06-D3(BJ)": 0.66, "rev-vdW-DF2": 0.65, "RPBE": 0.81, "ωB97M-V": 0.69}, {"member": "Si(111), with one H on each top Si atom; site 1; (*Si)₂SiF₂; bond to *Si (a back bond)", "r²SCAN+rVV10": 0.8, "CCSD(T) on a cluster": 0.77, "HSE06-D3(BJ)": 0.83, "rev-vdW-DF2": 0.79, "RPBE": 1.16, "ωB97M-V": 0.76}, {"member": "amorphous SiO₂ with 4.1 OH per nm²; site 1; (*O)₂SiF₂; bond to *O (a back bond)", "note": "Its own record lists a doubt. In its adsorbed complex a proton is shared or has passed to a base.", "r²SCAN+rVV10": 0.59, "CCSD(T) on a cluster": 0.61, "HSE06-D3(BJ)": 0.66, "rev-vdW-DF2": 0.66, "RPBE": 0.78, "ωB97M-V": 0.58}, {"member": "amorphous SiO₂ with 4.1 OH per nm²; site 3; (*O)₂SiF₂; bond to *O (a back bond)", "note": "Its own record lists a doubt. In its adsorbed complex a proton is shared or has passed to a base.", "r²SCAN+rVV10": 0.64, "CCSD(T) on a cluster": 0.58, "HSE06-D3(BJ)": 0.72, "rev-vdW-DF2": 0.76, "RPBE": 0.92, "ωB97M-V": 0.56}, {"member": "α-cristobalite SiO₂(101) with 4.9 single silanols per nm²; site 1; (*O)₂SiF₂; bond to *O (a back bond)", "note": "Its own record lists a doubt. In its adsorbed complex a proton is shared or has passed to a base.", "r²SCAN+rVV10": 0.7, "CCSD(T) on a cluster": 0.57, "HSE06-D3(BJ)": 0.69, "rev-vdW-DF2": 0.75, "RPBE": 0.63, "ωB97M-V": 0.59}, {"member": "β-Si₃N₄(0001) with 6.0 NH₂ and 6.0 NH per nm²; site 1; (*N)₂SiF₂; bond to *N (a back bond)", "note": "Its own record lists a doubt.", "r²SCAN+rVV10": 1.47, "HSE06-D3(BJ)": 1.58, "rev-vdW-DF2": 1.52, "RPBE": 2.02, "ωB97M-V": 1.43}, {"member": "β-Si₃N₄(10-10) with 4.5 NH₂ and 4.5 NH per nm²; site 1; (*N)₂SiF₂; bond to *N (a back bond)", "note": "Only a part of the step has a saddle. In its adsorbed complex a proton is shared or has passed to a base."}], "agreement": {"margin": 0.03, "all methods but CCSD(T) on a cluster and RPBE": {"on_each_member's_sign": {"agree": 6, "disagree": 0}, "on_each_pair's_order": {"agree": 8, "disagree": 3, "too_close_to_tell": 4}}, "all methods": {"on_each_member's_sign": {"agree": 6, "disagree": 0}, "on_each_pair's_order": {"agree": 8, "disagree": 5, "too_close_to_tell": 2}}, "HSE06-D3(BJ) against r²SCAN+rVV10": {"on_each_member's_sign": {"agree": 6, "disagree": 0}, "on_each_pair's_order": {"agree": 11, "disagree": 0, "too_close_to_tell": 4}, "mean_difference": 0.065, "mean_absolute_difference_as_percent_of_the_mean_size": 8.6, "mean_absolute_difference_in_changes_between_members_as_percent_of_their_mean_size": 16.1}, "rev-vdW-DF2 against r²SCAN+rVV10": {"on_each_member's_sign": {"agree": 6, "disagree": 0}, "on_each_pair's_order": {"agree": 12, "disagree": 0, "too_close_to_tell": 3}, "mean_difference": 0.0633, "mean_absolute_difference_as_percent_of_the_mean_size": 8.4, "mean_absolute_difference_in_changes_between_members_as_percent_of_their_mean_size": 15.5}, "ωB97M-V against r²SCAN+rVV10": {"on_each_member's_sign": {"agree": 6, "disagree": 0}, "on_each_pair's_order": {"agree": 9, "disagree": 3, "too_close_to_tell": 3}, "mean_difference": -0.0233, "mean_absolute_difference_as_percent_of_the_mean_size": 8.8, "mean_absolute_difference_in_changes_between_members_as_percent_of_their_mean_size": 27.6}, "RPBE against r²SCAN+rVV10": {"on_each_member's_sign": {"agree": 6, "disagree": 0}, "on_each_pair's_order": {"agree": 11, "disagree": 3, "too_close_to_tell": 1}, "mean_difference": 0.262, "mean_absolute_difference_as_percent_of_the_mean_size": 36.0, "mean_absolute_difference_in_changes_between_members_as_percent_of_their_mean_size": 68.6}, "CCSD(T) on a cluster against r²SCAN+rVV10": {"on_each_member's_sign": {"agree": 5, "disagree": 0}, "on_each_pair's_order": {"agree": 4, "disagree": 4, "too_close_to_tell": 2}, "mean_difference": -0.012, "mean_absolute_difference_as_percent_of_the_mean_size": 11.6, "mean_absolute_difference_in_changes_between_members_as_percent_of_their_mean_size": 101.6}}}, {"quantity": "the largest rise on the whole way from the reactants to the products, any desorption included, in eV", "methods_and_checks": [{"for": ["Si(100)-(2×1), with one H on each dimer atom; site 1; (*Si)₂SiF₂; bond to *Si (a back bond)", "Si(111), with one H on each top Si atom; site 1; (*Si)₂SiF₂; bond to *Si (a back bond)", "amorphous SiO₂ with 4.1 OH per nm²; site 1; (*O)₂SiF₂; bond to *O (a back bond)", "amorphous SiO₂ with 4.1 OH per nm²; site 3; (*O)₂SiF₂; bond to *O (a back bond)", "α-cristobalite SiO₂(101) with 4.9 single silanols per nm²; site 1; (*O)₂SiF₂; bond to *O (a back bond)", "β-Si₃N₄(10-10) with 4.5 NH₂ and 4.5 NH per nm²; site 1; (*N)₂SiF₂; bond to *N (a back bond)"], "about": "Plane-wave PAW DFT on slabs in the DFT code, with no zero-point terms. A learned potential proposed the structures, r²SCAN+rVV10 converged them, and any other method is a single point on those. Where 17 saddles from the same search were set against experiments, mostly for small molecules on silicon and metals, r²SCAN+rVV10's energy from the gas was off by 0.38 eV on average (70% of their mean size), and too low in 16. Against seven measured activation energies of eliminations from silanes, halodisilanes and germanes in the gas, r²SCAN+rVV10 with zero-point terms was off by 0.18 eV on average (8%), and missed our mark on the changes between like reactions (0.28 eV off, or about 100% of their mean size). On those molecules ωB97M-V (7%) and CCSD(T) (5%) met our marks. The highest step of one atom's removal didn't predict the measured activation energies of eight whole etches of Si and SiO₂, and missed our mark. Three of those, all by halogens or their atoms, had a stage for which no path to a stable product was found, and the other five were off by 0.8 eV on average (about 80%). RPBE has no dispersion term, so can put a state that dispersion binds, as it does a large adsorbed molecule, far too high. The methods' agreement is therefore also counted without it. A value “on a cluster” is a hybrid's on the slab, corrected to the named method on a cluster that is cut from it, and so isn't independent of that hybrid's."}, {"for": ["β-Si₃N₄(0001) with 6.0 NH₂ and 6.0 NH per nm²; site 1; (*N)₂SiF₂; bond to *N (a back bond)"], "about": "Plane-wave PAW DFT on slabs in the DFT code, with no zero-point terms. A learned potential proposed the structures, r²SCAN+rVV10 converged them, and any other method is a single point on those. Where 17 saddles from the same search were set against experiments, mostly for small molecules on silicon and metals, r²SCAN+rVV10's energy from the gas was off by 0.38 eV on average (70% of their mean size), and too low in 16. Against seven measured activation energies of eliminations from silanes, halodisilanes and germanes in the gas, r²SCAN+rVV10 with zero-point terms was off by 0.18 eV on average (8%), and missed our mark on the changes between like reactions (0.28 eV off, or about 100% of their mean size). On those molecules ωB97M-V (7%) and CCSD(T) (5%) met our marks. The highest step of one atom's removal didn't predict the measured activation energies of eight whole etches of Si and SiO₂, and missed our mark. Three of those, all by halogens or their atoms, had a stage for which no path to a stable product was found, and the other five were off by 0.8 eV on average (about 80%). RPBE has no dispersion term, so can put a state that dispersion binds, as it does a large adsorbed molecule, far too high. The methods' agreement is therefore also counted without it."}], "members": [{"member": "Si(100)-(2×1), with one H on each dimer atom; site 1; (*Si)₂SiF₂; bond to *Si (a back bond)", "note": "Its own record lists a doubt.", "r²SCAN+rVV10": 0.55, "CCSD(T) on a cluster": 0.69, "HSE06-D3(BJ)": 0.66, "rev-vdW-DF2": 0.65, "RPBE": 0.81, "ωB97M-V": 0.69}, {"member": "Si(111), with one H on each top Si atom; site 1; (*Si)₂SiF₂; bond to *Si (a back bond)", "r²SCAN+rVV10": 0.8, "CCSD(T) on a cluster": 0.77, "HSE06-D3(BJ)": 0.83, "rev-vdW-DF2": 0.79, "RPBE": 1.16, "ωB97M-V": 0.76}, {"member": "amorphous SiO₂ with 4.1 OH per nm²; site 1; (*O)₂SiF₂; bond to *O (a back bond)", "note": "Its own record lists a doubt. In its adsorbed complex a proton is shared or has passed to a base. It includes the relay's own desorption.", "r²SCAN+rVV10": 1.18, "CCSD(T) on a cluster": 0.99, "HSE06-D3(BJ)": 1.19, "rev-vdW-DF2": 1.21, "RPBE": 0.78, "ωB97M-V": 1.04}, {"member": "amorphous SiO₂ with 4.1 OH per nm²; site 3; (*O)₂SiF₂; bond to *O (a back bond)", "note": "Its own record lists a doubt. In its adsorbed complex a proton is shared or has passed to a base. It includes the relay's own desorption. In r²SCAN+rVV10 its surface after the step lies 0.25 eV above the lowest product found, so a better way to the gas may need up to that much less.", "r²SCAN+rVV10": 1.27, "CCSD(T) on a cluster": 1.06, "HSE06-D3(BJ)": 1.25, "rev-vdW-DF2": 1.29, "RPBE": 0.92, "ωB97M-V": 1.11}, {"member": "α-cristobalite SiO₂(101) with 4.9 single silanols per nm²; site 1; (*O)₂SiF₂; bond to *O (a back bond)", "note": "Its own record lists a doubt. In its adsorbed complex a proton is shared or has passed to a base. It includes the relay's own desorption.", "r²SCAN+rVV10": 1.3, "CCSD(T) on a cluster": 1.03, "HSE06-D3(BJ)": 1.32, "rev-vdW-DF2": 1.34, "RPBE": 0.89, "ωB97M-V": 1.11}, {"member": "β-Si₃N₄(0001) with 6.0 NH₂ and 6.0 NH per nm²; site 1; (*N)₂SiF₂; bond to *N (a back bond)", "note": "Its own record lists a doubt.", "r²SCAN+rVV10": 1.47, "HSE06-D3(BJ)": 1.58, "rev-vdW-DF2": 1.52, "RPBE": 2.02, "ωB97M-V": 1.43}, {"member": "β-Si₃N₄(10-10) with 4.5 NH₂ and 4.5 NH per nm²; site 1; (*N)₂SiF₂; bond to *N (a back bond)", "note": "Only a part of the step has a saddle. In its adsorbed complex a proton is shared or has passed to a base."}], "agreement": {"margin": 0.03, "all methods but CCSD(T) on a cluster and RPBE": {"on_each_member's_sign": {"agree": 6, "disagree": 0}, "on_each_pair's_order": {"agree": 14, "disagree": 0, "too_close_to_tell": 1}}, "all methods": {"on_each_member's_sign": {"agree": 6, "disagree": 0}, "on_each_pair's_order": {"agree": 10, "disagree": 3, "too_close_to_tell": 2}}, "HSE06-D3(BJ) against r²SCAN+rVV10": {"on_each_member's_sign": {"agree": 6, "disagree": 0}, "on_each_pair's_order": {"agree": 14, "disagree": 0, "too_close_to_tell": 1}, "mean_difference": 0.0433, "mean_absolute_difference_as_percent_of_the_mean_size": 4.6, "mean_absolute_difference_in_changes_between_members_as_percent_of_their_mean_size": 15.5}, "rev-vdW-DF2 against r²SCAN+rVV10": {"on_each_member's_sign": {"agree": 6, "disagree": 0}, "on_each_pair's_order": {"agree": 14, "disagree": 0, "too_close_to_tell": 1}, "mean_difference": 0.0383, "mean_absolute_difference_as_percent_of_the_mean_size": 3.8, "mean_absolute_difference_in_changes_between_members_as_percent_of_their_mean_size": 10.5}, "ωB97M-V against r²SCAN+rVV10": {"on_each_member's_sign": {"agree": 6, "disagree": 0}, "on_each_pair's_order": {"agree": 14, "disagree": 0, "too_close_to_tell": 1}, "mean_difference": -0.0717, "mean_absolute_difference_as_percent_of_the_mean_size": 10.8, "mean_absolute_difference_in_changes_between_members_as_percent_of_their_mean_size": 34.1}, "RPBE against r²SCAN+rVV10": {"on_each_member's_sign": {"agree": 6, "disagree": 0}, "on_each_pair's_order": {"agree": 10, "disagree": 3, "too_close_to_tell": 2}, "mean_difference": 0.00167, "mean_absolute_difference_as_percent_of_the_mean_size": 35.5, "mean_absolute_difference_in_changes_between_members_as_percent_of_their_mean_size": 124.2}, "CCSD(T) on a cluster against r²SCAN+rVV10": {"on_each_member's_sign": {"agree": 5, "disagree": 0}, "on_each_pair's_order": {"agree": 9, "disagree": 0, "too_close_to_tell": 1}, "mean_difference": -0.112, "mean_absolute_difference_as_percent_of_the_mean_size": 16.5, "mean_absolute_difference_in_changes_between_members_as_percent_of_their_mean_size": 50.8}}}, {"quantity": "the saddle's energy from the gas, in eV", "methods_and_checks": [{"for": ["Si(100)-(2×1), with one H on each dimer atom; site 1; (*Si)₂SiF₂; bond to *Si (a back bond)", "Si(111), with one H on each top Si atom; site 1; (*Si)₂SiF₂; bond to *Si (a back bond)", "amorphous SiO₂ with 4.1 OH per nm²; site 1; (*O)₂SiF₂; bond to *O (a back bond)", "amorphous SiO₂ with 4.1 OH per nm²; site 3; (*O)₂SiF₂; bond to *O (a back bond)", "α-cristobalite SiO₂(101) with 4.9 single silanols per nm²; site 1; (*O)₂SiF₂; bond to *O (a back bond)", "β-Si₃N₄(10-10) with 4.5 NH₂ and 4.5 NH per nm²; site 1; (*N)₂SiF₂; bond to *N (a back bond)"], "about": "Plane-wave PAW DFT on slabs in the DFT code, with no zero-point terms. A learned potential proposed the structures, r²SCAN+rVV10 converged them, and any other method is a single point on those. Where 17 saddles from the same search were set against experiments, mostly for small molecules on silicon and metals, r²SCAN+rVV10's energy from the gas was off by 0.38 eV on average (70% of their mean size), and too low in 16. Against seven measured activation energies of eliminations from silanes, halodisilanes and germanes in the gas, r²SCAN+rVV10 with zero-point terms was off by 0.18 eV on average (8%), and missed our mark on the changes between like reactions (0.28 eV off, or about 100% of their mean size). On those molecules ωB97M-V (7%) and CCSD(T) (5%) met our marks. The highest step of one atom's removal didn't predict the measured activation energies of eight whole etches of Si and SiO₂, and missed our mark. Three of those, all by halogens or their atoms, had a stage for which no path to a stable product was found, and the other five were off by 0.8 eV on average (about 80%). RPBE has no dispersion term, so can put a state that dispersion binds, as it does a large adsorbed molecule, far too high. The methods' agreement is therefore also counted without it. A value “on a cluster” is a hybrid's on the slab, corrected to the named method on a cluster that is cut from it, and so isn't independent of that hybrid's."}, {"for": ["β-Si₃N₄(0001) with 6.0 NH₂ and 6.0 NH per nm²; site 1; (*N)₂SiF₂; bond to *N (a back bond)"], "about": "Plane-wave PAW DFT on slabs in the DFT code, with no zero-point terms. A learned potential proposed the structures, r²SCAN+rVV10 converged them, and any other method is a single point on those. Where 17 saddles from the same search were set against experiments, mostly for small molecules on silicon and metals, r²SCAN+rVV10's energy from the gas was off by 0.38 eV on average (70% of their mean size), and too low in 16. Against seven measured activation energies of eliminations from silanes, halodisilanes and germanes in the gas, r²SCAN+rVV10 with zero-point terms was off by 0.18 eV on average (8%), and missed our mark on the changes between like reactions (0.28 eV off, or about 100% of their mean size). On those molecules ωB97M-V (7%) and CCSD(T) (5%) met our marks. The highest step of one atom's removal didn't predict the measured activation energies of eight whole etches of Si and SiO₂, and missed our mark. Three of those, all by halogens or their atoms, had a stage for which no path to a stable product was found, and the other five were off by 0.8 eV on average (about 80%). RPBE has no dispersion term, so can put a state that dispersion binds, as it does a large adsorbed molecule, far too high. The methods' agreement is therefore also counted without it."}], "members": [{"member": "Si(100)-(2×1), with one H on each dimer atom; site 1; (*Si)₂SiF₂; bond to *Si (a back bond)", "note": "Its own record lists a doubt.", "r²SCAN+rVV10": -0.49, "CCSD(T) on a cluster": -0.18, "HSE06-D3(BJ)": -0.24, "rev-vdW-DF2": -0.3, "RPBE": 0.52, "ωB97M-V": -0.27}, {"member": "Si(111), with one H on each top Si atom; site 1; (*Si)₂SiF₂; bond to *Si (a back bond)", "r²SCAN+rVV10": -0.35, "CCSD(T) on a cluster": -0.07, "HSE06-D3(BJ)": -0.1, "rev-vdW-DF2": -0.19, "RPBE": 0.66, "ωB97M-V": -0.15}, {"member": "amorphous SiO₂ with 4.1 OH per nm²; site 1; (*O)₂SiF₂; bond to *O (a back bond)", "note": "Its own record lists a doubt. In its adsorbed complex a proton is shared or has passed to a base.", "r²SCAN+rVV10": -1.26, "CCSD(T) on a cluster": -0.95, "HSE06-D3(BJ)": -1.08, "rev-vdW-DF2": -1.14, "RPBE": -0.32, "ωB97M-V": -1.06}, {"member": "amorphous SiO₂ with 4.1 OH per nm²; site 3; (*O)₂SiF₂; bond to *O (a back bond)", "note": "Its own record lists a doubt. In its adsorbed complex a proton is shared or has passed to a base.", "r²SCAN+rVV10": -1.04, "CCSD(T) on a cluster": -0.78, "HSE06-D3(BJ)": -0.83, "rev-vdW-DF2": -0.84, "RPBE": -0.01, "ωB97M-V": -0.88}, {"member": "α-cristobalite SiO₂(101) with 4.9 single silanols per nm²; site 1; (*O)₂SiF₂; bond to *O (a back bond)", "note": "Its own record lists a doubt. In its adsorbed complex a proton is shared or has passed to a base.", "r²SCAN+rVV10": -1.03, "CCSD(T) on a cluster": -0.76, "HSE06-D3(BJ)": -0.9, "rev-vdW-DF2": -0.9, "RPBE": -0.29, "ωB97M-V": -0.87}, {"member": "β-Si₃N₄(0001) with 6.0 NH₂ and 6.0 NH per nm²; site 1; (*N)₂SiF₂; bond to *N (a back bond)", "note": "Its own record lists a doubt.", "r²SCAN+rVV10": 0.02, "HSE06-D3(BJ)": 0.23, "rev-vdW-DF2": 0.16, "RPBE": 1.22, "ωB97M-V": 0.13}, {"member": "β-Si₃N₄(10-10) with 4.5 NH₂ and 4.5 NH per nm²; site 1; (*N)₂SiF₂; bond to *N (a back bond)", "note": "Only a part of the step has a saddle. In its adsorbed complex a proton is shared or has passed to a base."}], "agreement": {"margin": 0.03, "all methods but CCSD(T) on a cluster and RPBE": {"on_each_member's_sign": {"agree": 5, "disagree": 0, "too_close_to_tell": 1}, "on_each_pair's_order": {"agree": 14, "disagree": 0, "too_close_to_tell": 1}}, "all methods": {"on_each_member's_sign": {"agree": 2, "disagree": 2, "too_close_to_tell": 2}, "on_each_pair's_order": {"agree": 13, "disagree": 0, "too_close_to_tell": 2}}, "HSE06-D3(BJ) against r²SCAN+rVV10": {"on_each_member's_sign": {"agree": 5, "disagree": 0, "too_close_to_tell": 1}, "on_each_pair's_order": {"agree": 14, "disagree": 0, "too_close_to_tell": 1}, "mean_difference": 0.205, "mean_absolute_difference_as_percent_of_the_mean_size": 29.4, "mean_absolute_difference_in_changes_between_members_as_percent_of_their_mean_size": 9.0}, "rev-vdW-DF2 against r²SCAN+rVV10": {"on_each_member's_sign": {"agree": 5, "disagree": 0, "too_close_to_tell": 1}, "on_each_pair's_order": {"agree": 14, "disagree": 0, "too_close_to_tell": 1}, "mean_difference": 0.157, "mean_absolute_difference_as_percent_of_the_mean_size": 22.4, "mean_absolute_difference_in_changes_between_members_as_percent_of_their_mean_size": 6.7}, "ωB97M-V against r²SCAN+rVV10": {"on_each_member's_sign": {"agree": 5, "disagree": 0, "too_close_to_tell": 1}, "on_each_pair's_order": {"agree": 14, "disagree": 0, "too_close_to_tell": 1}, "mean_difference": 0.175, "mean_absolute_difference_as_percent_of_the_mean_size": 25.1, "mean_absolute_difference_in_changes_between_members_as_percent_of_their_mean_size": 7.9}, "RPBE against r²SCAN+rVV10": {"on_each_member's_sign": {"agree": 2, "disagree": 2, "too_close_to_tell": 2}, "on_each_pair's_order": {"agree": 13, "disagree": 0, "too_close_to_tell": 2}, "mean_difference": 0.988, "mean_absolute_difference_as_percent_of_the_mean_size": 141.5, "mean_absolute_difference_in_changes_between_members_as_percent_of_their_mean_size": 28.5}, "CCSD(T) on a cluster against r²SCAN+rVV10": {"on_each_member's_sign": {"agree": 5, "disagree": 0}, "on_each_pair's_order": {"agree": 9, "disagree": 0, "too_close_to_tell": 1}, "mean_difference": 0.286, "mean_absolute_difference_as_percent_of_the_mean_size": 34.3, "mean_absolute_difference_in_changes_between_members_as_percent_of_their_mean_size": 5.9}}}, {"quantity": "the adsorption energy, in eV", "methods_and_checks": [{"for": ["Si(100)-(2×1), with one H on each dimer atom; site 1; (*Si)₂SiF₂; bond to *Si (a back bond)", "Si(111), with one H on each top Si atom; site 1; (*Si)₂SiF₂; bond to *Si (a back bond)", "amorphous SiO₂ with 4.1 OH per nm²; site 1; (*O)₂SiF₂; bond to *O (a back bond)", "amorphous SiO₂ with 4.1 OH per nm²; site 3; (*O)₂SiF₂; bond to *O (a back bond)", "α-cristobalite SiO₂(101) with 4.9 single silanols per nm²; site 1; (*O)₂SiF₂; bond to *O (a back bond)", "β-Si₃N₄(10-10) with 4.5 NH₂ and 4.5 NH per nm²; site 1; (*N)₂SiF₂; bond to *N (a back bond)"], "about": "Plane-wave PAW DFT on slabs in the DFT code, with no zero-point terms. A learned potential proposed the structures, r²SCAN+rVV10 converged them, and any other method is a single point on those. Where 17 saddles from the same search were set against experiments, mostly for small molecules on silicon and metals, r²SCAN+rVV10's energy from the gas was off by 0.38 eV on average (70% of their mean size), and too low in 16. Against seven measured activation energies of eliminations from silanes, halodisilanes and germanes in the gas, r²SCAN+rVV10 with zero-point terms was off by 0.18 eV on average (8%), and missed our mark on the changes between like reactions (0.28 eV off, or about 100% of their mean size). On those molecules ωB97M-V (7%) and CCSD(T) (5%) met our marks. The highest step of one atom's removal didn't predict the measured activation energies of eight whole etches of Si and SiO₂, and missed our mark. Three of those, all by halogens or their atoms, had a stage for which no path to a stable product was found, and the other five were off by 0.8 eV on average (about 80%). RPBE has no dispersion term, so can put a state that dispersion binds, as it does a large adsorbed molecule, far too high. The methods' agreement is therefore also counted without it. A value “on a cluster” is a hybrid's on the slab, corrected to the named method on a cluster that is cut from it, and so isn't independent of that hybrid's."}, {"for": ["β-Si₃N₄(0001) with 6.0 NH₂ and 6.0 NH per nm²; site 1; (*N)₂SiF₂; bond to *N (a back bond)"], "about": "Plane-wave PAW DFT on slabs in the DFT code, with no zero-point terms. A learned potential proposed the structures, r²SCAN+rVV10 converged them, and any other method is a single point on those. Where 17 saddles from the same search were set against experiments, mostly for small molecules on silicon and metals, r²SCAN+rVV10's energy from the gas was off by 0.38 eV on average (70% of their mean size), and too low in 16. Against seven measured activation energies of eliminations from silanes, halodisilanes and germanes in the gas, r²SCAN+rVV10 with zero-point terms was off by 0.18 eV on average (8%), and missed our mark on the changes between like reactions (0.28 eV off, or about 100% of their mean size). On those molecules ωB97M-V (7%) and CCSD(T) (5%) met our marks. The highest step of one atom's removal didn't predict the measured activation energies of eight whole etches of Si and SiO₂, and missed our mark. Three of those, all by halogens or their atoms, had a stage for which no path to a stable product was found, and the other five were off by 0.8 eV on average (about 80%). RPBE has no dispersion term, so can put a state that dispersion binds, as it does a large adsorbed molecule, far too high. The methods' agreement is therefore also counted without it."}], "members": [{"member": "Si(100)-(2×1), with one H on each dimer atom; site 1; (*Si)₂SiF₂; bond to *Si (a back bond)", "note": "Its own record lists a doubt.", "r²SCAN+rVV10": -1.04, "CCSD(T) on a cluster": -0.87, "HSE06-D3(BJ)": -0.9, "rev-vdW-DF2": -0.95, "RPBE": -0.29, "ωB97M-V": -0.96}, {"member": "Si(111), with one H on each top Si atom; site 1; (*Si)₂SiF₂; bond to *Si (a back bond)", "r²SCAN+rVV10": -0.97, "CCSD(T) on a cluster": -0.84, "HSE06-D3(BJ)": -0.93, "rev-vdW-DF2": -0.93, "RPBE": -0.5, "ωB97M-V": -0.88}, {"member": "amorphous SiO₂ with 4.1 OH per nm²; site 1; (*O)₂SiF₂; bond to *O (a back bond)", "note": "Its own record lists a doubt. In its adsorbed complex a proton is shared or has passed to a base.", "r²SCAN+rVV10": -1.84, "CCSD(T) on a cluster": -1.56, "HSE06-D3(BJ)": -1.74, "rev-vdW-DF2": -1.8, "RPBE": -1.1, "ωB97M-V": -1.63}, {"member": "amorphous SiO₂ with 4.1 OH per nm²; site 3; (*O)₂SiF₂; bond to *O (a back bond)", "note": "Its own record lists a doubt. In its adsorbed complex a proton is shared or has passed to a base.", "r²SCAN+rVV10": -1.68, "CCSD(T) on a cluster": -1.36, "HSE06-D3(BJ)": -1.55, "rev-vdW-DF2": -1.61, "RPBE": -0.92, "ωB97M-V": -1.44}, {"member": "α-cristobalite SiO₂(101) with 4.9 single silanols per nm²; site 1; (*O)₂SiF₂; bond to *O (a back bond)", "note": "Its own record lists a doubt. In its adsorbed complex a proton is shared or has passed to a base.", "r²SCAN+rVV10": -1.74, "CCSD(T) on a cluster": -1.33, "HSE06-D3(BJ)": -1.6, "rev-vdW-DF2": -1.65, "RPBE": -0.92, "ωB97M-V": -1.46}, {"member": "β-Si₃N₄(0001) with 6.0 NH₂ and 6.0 NH per nm²; site 1; (*N)₂SiF₂; bond to *N (a back bond)", "note": "Its own record lists a doubt.", "r²SCAN+rVV10": -1.44, "HSE06-D3(BJ)": -1.35, "rev-vdW-DF2": -1.36, "RPBE": -0.8, "ωB97M-V": -1.3}, {"member": "β-Si₃N₄(10-10) with 4.5 NH₂ and 4.5 NH per nm²; site 1; (*N)₂SiF₂; bond to *N (a back bond)", "note": "Its own record lists a doubt. In its adsorbed complex a proton is shared or has passed to a base.", "r²SCAN+rVV10": -1.61, "CCSD(T) on a cluster": -1.31, "HSE06-D3(BJ)": -1.53, "rev-vdW-DF2": -1.54, "RPBE": -0.68, "ωB97M-V": -1.4}], "agreement": {"margin": 0.03, "all methods but CCSD(T) on a cluster and RPBE": {"on_each_member's_sign": {"agree": 7, "disagree": 0}, "on_each_pair's_order": {"agree": 18, "disagree": 0, "too_close_to_tell": 3}}, "all methods": {"on_each_member's_sign": {"agree": 7, "disagree": 0}, "on_each_pair's_order": {"agree": 16, "disagree": 2, "too_close_to_tell": 3}}, "HSE06-D3(BJ) against r²SCAN+rVV10": {"on_each_member's_sign": {"agree": 7, "disagree": 0}, "on_each_pair's_order": {"agree": 19, "disagree": 0, "too_close_to_tell": 2}, "mean_difference": 0.103, "mean_absolute_difference_as_percent_of_the_mean_size": 7.0, "mean_absolute_difference_in_changes_between_members_as_percent_of_their_mean_size": 10.8}, "rev-vdW-DF2 against r²SCAN+rVV10": {"on_each_member's_sign": {"agree": 7, "disagree": 0}, "on_each_pair's_order": {"agree": 20, "disagree": 0, "too_close_to_tell": 1}, "mean_difference": 0.0686, "mean_absolute_difference_as_percent_of_the_mean_size": 4.7, "mean_absolute_difference_in_changes_between_members_as_percent_of_their_mean_size": 6.1}, "ωB97M-V against r²SCAN+rVV10": {"on_each_member's_sign": {"agree": 7, "disagree": 0}, "on_each_pair's_order": {"agree": 20, "disagree": 0, "too_close_to_tell": 1}, "mean_difference": 0.179, "mean_absolute_difference_as_percent_of_the_mean_size": 12.1, "mean_absolute_difference_in_changes_between_members_as_percent_of_their_mean_size": 22.8}, "RPBE against r²SCAN+rVV10": {"on_each_member's_sign": {"agree": 7, "disagree": 0}, "on_each_pair's_order": {"agree": 18, "disagree": 2, "too_close_to_tell": 1}, "mean_difference": 0.73, "mean_absolute_difference_as_percent_of_the_mean_size": 49.5, "mean_absolute_difference_in_changes_between_members_as_percent_of_their_mean_size": 41.4}, "CCSD(T) on a cluster against r²SCAN+rVV10": {"on_each_member's_sign": {"agree": 6, "disagree": 0}, "on_each_pair's_order": {"agree": 12, "disagree": 0, "too_close_to_tell": 3}, "mean_difference": 0.268, "mean_absolute_difference_as_percent_of_the_mean_size": 18.1, "mean_absolute_difference_in_changes_between_members_as_percent_of_their_mean_size": 28.7}}}, {"quantity": "the reaction energy, in eV", "methods_and_checks": [{"for": ["Si(100)-(2×1), with one H on each dimer atom; site 1; (*Si)₂SiF₂; bond to *Si (a back bond)", "Si(111), with one H on each top Si atom; site 1; (*Si)₂SiF₂; bond to *Si (a back bond)", "amorphous SiO₂ with 4.1 OH per nm²; site 1; (*O)₂SiF₂; bond to *O (a back bond)", "amorphous SiO₂ with 4.1 OH per nm²; site 3; (*O)₂SiF₂; bond to *O (a back bond)", "α-cristobalite SiO₂(101) with 4.9 single silanols per nm²; site 1; (*O)₂SiF₂; bond to *O (a back bond)", "β-Si₃N₄(10-10) with 4.5 NH₂ and 4.5 NH per nm²; site 1; (*N)₂SiF₂; bond to *N (a back bond)"], "about": "Plane-wave PAW DFT on slabs in the DFT code, with no zero-point terms. A learned potential proposed the structures, r²SCAN+rVV10 converged them, and any other method is a single point on those. Where 17 saddles from the same search were set against experiments, mostly for small molecules on silicon and metals, r²SCAN+rVV10's energy from the gas was off by 0.38 eV on average (70% of their mean size), and too low in 16. Against seven measured activation energies of eliminations from silanes, halodisilanes and germanes in the gas, r²SCAN+rVV10 with zero-point terms was off by 0.18 eV on average (8%), and missed our mark on the changes between like reactions (0.28 eV off, or about 100% of their mean size). On those molecules ωB97M-V (7%) and CCSD(T) (5%) met our marks. The highest step of one atom's removal didn't predict the measured activation energies of eight whole etches of Si and SiO₂, and missed our mark. Three of those, all by halogens or their atoms, had a stage for which no path to a stable product was found, and the other five were off by 0.8 eV on average (about 80%). RPBE has no dispersion term, so can put a state that dispersion binds, as it does a large adsorbed molecule, far too high. The methods' agreement is therefore also counted without it. A value “on a cluster” is a hybrid's on the slab, corrected to the named method on a cluster that is cut from it, and so isn't independent of that hybrid's."}, {"for": ["β-Si₃N₄(0001) with 6.0 NH₂ and 6.0 NH per nm²; site 1; (*N)₂SiF₂; bond to *N (a back bond)"], "about": "Plane-wave PAW DFT on slabs in the DFT code, with no zero-point terms. A learned potential proposed the structures, r²SCAN+rVV10 converged them, and any other method is a single point on those. Where 17 saddles from the same search were set against experiments, mostly for small molecules on silicon and metals, r²SCAN+rVV10's energy from the gas was off by 0.38 eV on average (70% of their mean size), and too low in 16. Against seven measured activation energies of eliminations from silanes, halodisilanes and germanes in the gas, r²SCAN+rVV10 with zero-point terms was off by 0.18 eV on average (8%), and missed our mark on the changes between like reactions (0.28 eV off, or about 100% of their mean size). On those molecules ωB97M-V (7%) and CCSD(T) (5%) met our marks. The highest step of one atom's removal didn't predict the measured activation energies of eight whole etches of Si and SiO₂, and missed our mark. Three of those, all by halogens or their atoms, had a stage for which no path to a stable product was found, and the other five were off by 0.8 eV on average (about 80%). RPBE has no dispersion term, so can put a state that dispersion binds, as it does a large adsorbed molecule, far too high. The methods' agreement is therefore also counted without it."}], "members": [{"member": "Si(100)-(2×1), with one H on each dimer atom; site 1; (*Si)₂SiF₂; bond to *Si (a back bond)", "note": "Its own record lists a doubt.", "r²SCAN+rVV10": -1.29, "CCSD(T) on a cluster": -1.27, "HSE06-D3(BJ)": -1.06, "rev-vdW-DF2": -1.11, "RPBE": -0.74, "ωB97M-V": -1.32}, {"member": "Si(111), with one H on each top Si atom; site 1; (*Si)₂SiF₂; bond to *Si (a back bond)", "r²SCAN+rVV10": -1.24, "CCSD(T) on a cluster": -1.27, "HSE06-D3(BJ)": -1.03, "rev-vdW-DF2": -1.07, "RPBE": -0.74, "ωB97M-V": -1.29}, {"member": "amorphous SiO₂ with 4.1 OH per nm²; site 1; (*O)₂SiF₂; bond to *O (a back bond)", "note": "Its own record lists a doubt. In its adsorbed complex a proton is shared or has passed to a base.", "r²SCAN+rVV10": -0.66, "CCSD(T) on a cluster": -0.57, "HSE06-D3(BJ)": -0.55, "rev-vdW-DF2": -0.59, "RPBE": -0.44, "ωB97M-V": -0.6}, {"member": "amorphous SiO₂ with 4.1 OH per nm²; site 3; (*O)₂SiF₂; bond to *O (a back bond)", "note": "Its own record lists a doubt. In its adsorbed complex a proton is shared or has passed to a base. It's to the lowest product found. The path's own is -0.41 eV in r²SCAN+rVV10.", "r²SCAN+rVV10": -0.66, "CCSD(T) on a cluster": -0.54, "HSE06-D3(BJ)": -0.56, "rev-vdW-DF2": -0.58, "RPBE": -0.44, "ωB97M-V": -0.58}, {"member": "α-cristobalite SiO₂(101) with 4.9 single silanols per nm²; site 1; (*O)₂SiF₂; bond to *O (a back bond)", "note": "Its own record lists a doubt. In its adsorbed complex a proton is shared or has passed to a base. It's to the lowest product found, which is at another bond or site than the path. The path's own is -0.43 eV in r²SCAN+rVV10.", "r²SCAN+rVV10": -0.5, "CCSD(T) on a cluster": -0.43, "HSE06-D3(BJ)": -0.39, "rev-vdW-DF2": -0.44, "RPBE": -0.29, "ωB97M-V": -0.43}, {"member": "β-Si₃N₄(0001) with 6.0 NH₂ and 6.0 NH per nm²; site 1; (*N)₂SiF₂; bond to *N (a back bond)", "note": "Its own record lists a doubt. It's to the lowest product found, which is at another bond or site than the path. The path's own is -0.74 eV in r²SCAN+rVV10. The lowest product also has Si85–N148 formed, and Si85–N99 parted, which its energy includes.", "r²SCAN+rVV10": -1.63, "HSE06-D3(BJ)": -1.41, "rev-vdW-DF2": -1.47, "RPBE": -1.49, "ωB97M-V": -1.59}, {"member": "β-Si₃N₄(10-10) with 4.5 NH₂ and 4.5 NH per nm²; site 1; (*N)₂SiF₂; bond to *N (a back bond)", "note": "Its own record lists a doubt. In its adsorbed complex a proton is shared or has passed to a base. It's to the lowest product found, which is at another bond or site than the path. The path's own is -1.14 eV in r²SCAN+rVV10. The lowest product also has Si79–N104 formed, which its energy includes.", "r²SCAN+rVV10": -1.26, "CCSD(T) on a cluster": -1.06, "HSE06-D3(BJ)": -1.18, "rev-vdW-DF2": -1.08, "RPBE": -0.78, "ωB97M-V": -1.14}], "agreement": {"margin": 0.03, "all methods but CCSD(T) on a cluster and RPBE": {"on_each_member's_sign": {"agree": 7, "disagree": 0}, "on_each_pair's_order": {"agree": 17, "disagree": 2, "too_close_to_tell": 2}}, "all methods": {"on_each_member's_sign": {"agree": 7, "disagree": 0}, "on_each_pair's_order": {"agree": 17, "disagree": 2, "too_close_to_tell": 2}}, "HSE06-D3(BJ) against r²SCAN+rVV10": {"on_each_member's_sign": {"agree": 7, "disagree": 0}, "on_each_pair's_order": {"agree": 17, "disagree": 0, "too_close_to_tell": 4}, "mean_difference": 0.151, "mean_absolute_difference_as_percent_of_the_mean_size": 14.6, "mean_absolute_difference_in_changes_between_members_as_percent_of_their_mean_size": 15.0}, "rev-vdW-DF2 against r²SCAN+rVV10": {"on_each_member's_sign": {"agree": 7, "disagree": 0}, "on_each_pair's_order": {"agree": 18, "disagree": 0, "too_close_to_tell": 3}, "mean_difference": 0.129, "mean_absolute_difference_as_percent_of_the_mean_size": 12.4, "mean_absolute_difference_in_changes_between_members_as_percent_of_their_mean_size": 12.8}, "ωB97M-V against r²SCAN+rVV10": {"on_each_member's_sign": {"agree": 7, "disagree": 0}, "on_each_pair's_order": {"agree": 17, "disagree": 0, "too_close_to_tell": 4}, "mean_difference": 0.0414, "mean_absolute_difference_as_percent_of_the_mean_size": 6.2, "mean_absolute_difference_in_changes_between_members_as_percent_of_their_mean_size": 14.5}, "RPBE against r²SCAN+rVV10": {"on_each_member's_sign": {"agree": 7, "disagree": 0}, "on_each_pair's_order": {"agree": 17, "disagree": 0, "too_close_to_tell": 4}, "mean_difference": 0.331, "mean_absolute_difference_as_percent_of_the_mean_size": 32.0, "mean_absolute_difference_in_changes_between_members_as_percent_of_their_mean_size": 39.4}, "CCSD(T) on a cluster against r²SCAN+rVV10": {"on_each_member's_sign": {"agree": 6, "disagree": 0}, "on_each_pair's_order": {"agree": 11, "disagree": 0, "too_close_to_tell": 4}, "mean_difference": 0.0783, "mean_absolute_difference_as_percent_of_the_mean_size": 9.4, "mean_absolute_difference_in_changes_between_members_as_percent_of_their_mean_size": 23.2}}}]}